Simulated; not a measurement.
{"formula": "RbSbS2", "space_group": "P-1", "property": "point defect", "of": {"defect": "interstitial H"}, "method": {"name": "DD-RSH-CAM supercell at one k-point, with the atoms held where r²SCAN+rVV10 left them after a search in PBEsol, and corrected for its size", "program": "VASP 6.6.1, with our DFT code for the band gap and the permittivities, and pydefect 0.10.1 for the correction", "known_error": "Hydrogen's levels were 0.13 eV from measured ones on average in eight semiconductors."}, "notes": ["Charges from +1 to −1 were calculated, in a supercell of 48 atoms whose images lie 10.2 Å apart. There, at one mean-value k-point, away from Γ, VASP relaxed eleven defect structures with PBEsol, and then, with r²SCAN+rVV10, the best at each charge that the defect held. A relaxation stops, often at its first step in the second functional, once it is predicted to gain under 4 meV more in the first or 8 meV in the second, and that gain is counted. One that runs out of steps may have up to 50 meV left. The size correction (after Kumagai and Oba) uses a static permittivity of 6 to 46 by axis.", "VASP then ran DD-RSH-CAM on three of the defect's structures and on the perfect cell, with the atoms held. Those are the states that were stable in r²SCAN or might become so, and the hybrid hasn't tested any other charge. The valence-band top is the perfect cell's highest level, moved by r²SCAN's step from its k-point to the true top, and the gap of 3.3 eV is DD-RSH-CAM's by our DFT code. These values leave out spin–orbit coupling, which hardly changes the ground state's gap. DD-RSH-CAM's share of exact exchange falls from 100% at short range to 19% at long range, which is the inverse of the crystal's electronic permittivity, and is half way between at 0.4 Å.", "Only its likeliest places were calculated, so a lower one may have been missed. Only the nearest neighbours are listed, so longer bonds may be left out.", "The remaining notes are on the crystal's structure and ground state.", "A measured crystal that otherwise matches it is reported with a distortion to a lower symmetry, which the calculated one lacks.", "The gap in r²SCAN+rVV10 is typically 20 to 30% too narrow, by our tests."], "caution": "Some of these results are doubtful; see the notes after them.", "structure": {"cell": {"a": 6.45, "b": 6.467, "c": 12.095, "alpha": 101.11, "beta": 99.47, "gamma": 103.97}, "sites": [["Rb", "2i", 0.1702, 0.4361, 0.3466], ["Rb", "2i", 0.2118, 0.8907, 0.0778], ["Sb", "2i", 0.2843, 0.9877, 0.5868], ["Sb", "2i", 0.3051, 0.4161, 0.8463], ["S", "2i", 0.2611, 0.0235, 0.8179], ["S", "2i", 0.2915, 0.3754, 0.6239], ["S", "2i", 0.3056, 0.4226, 0.0922], ["S", "2i", 0.3285, 0.983, 0.3665]], "relaxed_in": "r²SCAN+rVV10", "starting_structure": "a calculated one from the Materials Project"}, "values": {"host_band_gap_eV": 3.26, "stable_charges": [1, -1], "transition_levels": [{"charges": "+1/-1", "above_valence_band_eV": 2.06, "below_conduction_band_eV": 1.2}]}, "ground_state": {"method": "r²SCAN+rVV10", "program": "our DFT code", "energy_above_hull_meV_per_atom": 0, "magnetic_order": "none"}, "notes_on_the_results": {"notes": ["As the Fermi level rises through the gap, the defect's charge goes from +1 to −1. (+1/−1) lies 2.06 eV above the valence-band top and 1.20 eV below the conduction-band bottom. It takes more than one electron at once (negative U), and there the charge 0 lies 0.42 eV higher.", "Counting from the valence-band top, the study from r²SCAN+rVV10's energies, in HSE06's gap of 2.7 eV, has (+1/−1) at 1.60 eV. That puts (+1/−1) 1.09 eV below HSE06's conduction-band bottom.", "At a charge of +1, it has 1 S at 1.40 Å. At a charge of −1, it has 1 Sb at 1.76 Å, and one S atom has moved 0.8 Å away from it.", "At a charge of −1, DD-RSH-CAM leaves a force of 0.8 eV/Å, net of any in the perfect cell, on an atom, so that state might gain up to some tenths of an eV by relaxing.", "The remaining notes are on the crystal's structure and ground state.", "Only estimates put some other structures of this formula higher, so one may still be lower. They rest partly on a stored DFT result in our DFT code's r²SCAN, shifted by a fit to the scale of our DFT code's r²SCAN+rVV10, and partly on a structure that a learned potential relaxed, and DFT didn't."]}, "run_times": {"this_property": ["Our DFT code, r²SCAN DFPT permittivity and Born charges with their ground state (16 atoms, 40 k-points, further k-points of its own for the field's response): 21 s on 16 vCPUs (AMD EPYC).", "Our DFT code, RPA@r²SCAN dielectric matrix at one q-point with its ground state (16 atoms, 2 k-points, 1,954 empty bands, 150 eV screening cutoff): 2.5 min on 16 vCPUs (Intel Xeon).", "Our DFT code, DD-RSH-CAM single point (16 atoms, 24 k-points): 2.1 min on 32 vCPUs (Intel Xeon).", "Our DFT code, DD-RSH-CAM's screened stand-in single point with band energies (16 atoms, 24 k-points, bands at 4 k-points): 2.9 min on 32 vCPUs (Intel Xeon).", "Our DFT code, r²SCAN single point (16 atoms, 24 k-points): 12 s on 4 vCPUs (AMD EPYC).", "Our DFT code, r²SCAN single point (16 atoms, 100 k-points): 13 s on 16 vCPUs (AMD EPYC).", "Our DFT code, r²SCAN single point with band energies, 3 runs (16 atoms, 24 k-points): from 10 s (bands at 15 k-points) to 16 s (bands at 109 k-points) on 16 vCPUs (AMD EPYC), summing to 38 s.", "Our DFT code, HSE06 single point with band energies (16 atoms, 24 k-points, bands at 4 k-points): 2.9 min on 32 vCPUs (Intel Xeon).", "Our DFT code, r²SCAN single point with band energies (16 atoms, 50 k-points, bands at 4 k-points): 7 s on 16 vCPUs (AMD EPYC).", "Our DFT code, r²SCAN DFPT Γ-point phonons, permittivity and Born charges with their ground state (16 atoms, 40 k-points, further k-points of its own for the field's response): 43 s on 16 vCPUs (AMD EPYC).", "Our DFT code, r²SCAN DFPT Γ-point phonons with their ground state (16 atoms, 160 k-points): 4.2 min on 16 vCPUs (Intel Xeon).", "pydefect, finite-size charge corrections, 13 runs: 2 to 4 s each on 4 vCPUs, summing to 30 s.", "Its runs, timed or not, include those on the perfect crystal, and the semilocal search for the defect's structures."]}}